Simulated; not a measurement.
{"formula": "Zr4Co2In5", "space_group": "P2/m", "property": "magnetic ground state among collinear orders", "method": {"name": "r²SCAN", "program": "dft", "known_error": "On metals of V to Ni other than oxides and halides in our tests, it told rightly whether a magnet has a net moment or is an antiferromagnet in 82 of 96, made strong magnets' net moments 14% too large on average, and gave moments to 13 of 22 that have no magnetic order."}, "notes": ["The moments are spins alone, and a site's is that within a sphere whose radius is about 0.4 of its atom's shortest bond.", "A label such as Zr2 counts that element's sites, in the structure's order.", "r²SCAN can give a metal moments that are too large, or that the real one lacks, and can choose the wrong order."], "caution": "Some of these results are doubtful; see the notes after them.", "structure": {"cell": {"a": 7.512, "b": 3.269, "c": 9.125, "beta": 94.74}, "sites": [["Zr", "2m", 0.2963, 0, 0.561], ["Zr", "2m", 0.3179, 0, 0.154], ["Co", "2n", 0.4258, 0.5, 0.3661], ["In", "1b", 0, 0.5, 0], ["In", "2n", 0.0417, 0.5, 0.3307], ["In", "2n", 0.3401, 0.5, 0.8568]], "relaxed_in": "r²SCAN", "starting_structure": "a calculated one from the Materials Project"}, "values": {"magnetic_order": "antiferromagnetic", "kind_of_order_is_decided_in_this_method": true, "net_moment_μB_per_formula_unit": 0.0, "site_moments_μB": {"Zr2": [0.06, -0.06], "Co": [1.07, -1.07]}, "list_of_orders": [{"order": "the ground state's order (spins opposed in all of the Co–Co pairs at 2.61 Å, none at 6.84 Å and none at 6.99 Å)", "energy_meV_per_magnetic_atom": -36}, {"order": "spins opposed in all of the Co–Co pairs at 2.61 Å, all at 6.84 Å and none at 6.99 Å", "energy_meV_per_magnetic_atom": -30}, {"order": "spins opposed in all of the Co–Co pairs at 2.61 Å, none at 6.84 Å and all at 6.99 Å", "energy_meV_per_magnetic_atom": -29}, {"order": "spins opposed in all of the Co–Co pairs at 2.61 Å, all at 6.84 Å and all at 6.99 Å", "energy_meV_per_magnetic_atom": -28}, {"order": "parallel spins (0.8 μB on Co)", "energy_meV_per_magnetic_atom": 0}]}, "ground_state": {"method": "r²SCAN", "program": "dft", "energy_above_hull_meV_per_atom": 0}, "notes_on_the_results": {"notes": ["By their coarse meshes of k-points, the list's energies can be several meV off.", "Spins are opposed in all of the Co–Co pairs at 2.60 Å and in none at 3.27 Å. The spins form (101) layers 2.3 to 3.2 Å apart, two up and two down.", "This is the lowest state found from 17 collinear starts. The list's distances and energies, per Co, are from rougher runs with fewer k-points, on the structure relaxed from parallel spins. With the two compared states relaxed and with the full k-points, this state lies 35 meV per Co below parallel spins. The list leaves out further states, from −2.7 up."]}}